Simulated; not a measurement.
{"formula": "LaRh6Sb4", "space_group": "P-6m2", "property": "orbital make-up of the electronic states", "method": {"name": "r²SCAN, with Löwdin's projections of the states", "program": "our DFT code", "known_error": "In our tests on 61 crystals, our DFT code and VASP agreed within 0.05 eV on a centre and 1 point on a share nine times in ten, but another choice of orbitals often changes a share by 10 to 60% of itself, and typically moves a centre by 0.1 eV, or by 0.3 for an early metal's d and 0.7 for a metal's p."}, "notes": ["Our DFT code projects the states on free atoms' orbitals, made orthogonal by Löwdin's method, and our own script averages over energy, so counts and shares are approximate.", "A shell's centre is the mean energy of the middle 80% of its filled states, over all its element's atoms, and its marks are the means around their 10% and 90% points. Its count includes its share of the bonds, so a formally empty shell has one too.", "Energies are from the Fermi level, and states are counted down to −12 eV, or −17 for La 5d, Sb 5s and Sb 5p. A shell may have gaps between its marks, so its centre is a mean and needn't be a level. Weight in a distant band can pull a mark far out, and the centre too.", "Densities of states are of both spins, and are converged to about 5%, except beside narrow peaks and in dips. Those at the Fermi level are averaged over about 0.1 eV, so beside a steep edge they take in its tail.", "The rest of the states lies in shells that aren't named, such as most elements' outer s, or in no orbital, as between the atoms. Most metals' empty p shells aren't projected on, so their neighbours' counts and shares take in part of that weight.", "The d shell of La is wide enough to take in part of the neighbours' states, so its weight in the filled states and at the Fermi level can be too high.", "The f shell of La is empty in the free atom, so its count is mixed in from other states, and its weight in the filled states and at the Fermi level depends much on the projection.", "These states are calculated without spin–orbit coupling, which would split Sb 5p."], "structure": {"cell": {"a": 7.576, "c": 4.083}, "sites": [["La", "1a", 0, 0, 0], ["Rh", "3j", 0.5349, 0.4651, 0], ["Rh", "3k", 0.2016, 0.7984, 0.5], ["Sb", "1c", "1/3", "2/3", 0], ["Sb", "3k", 0.8074, 0.1926, 0.5]], "relaxed_in": "r²SCAN", "starting_structure": "a calculated one from the Open Quantum Materials Database"}, "values": {"filled_shells": {"La 5d": {"electrons_per_atom": 2.2, "centre_eV": -3.05, "lower_mark_eV": null, "upper_mark_eV": -0.7}, "La 4f": {"electrons_per_atom": 0.2, "centre_eV": -2.1, "lower_mark_eV": -5.1, "upper_mark_eV": -0.5}, "Rh 4d": {"electrons_per_atom": 8.5, "centre_eV": -2.65, "lower_mark_eV": -4.9, "upper_mark_eV": -1.1}, "Sb 5s": {"electrons_per_atom": 1.5, "centre_eV": -10.59, "lower_mark_eV": -11.9, "upper_mark_eV": -6.1}, "Sb 5p": {"electrons_per_atom": 3.2, "centre_eV": -4.5, "lower_mark_eV": -6.2, "upper_mark_eV": -1.6}}, "states_at_the_fermi_level_per_eV_per_atom": 0.52, "mean_states_per_eV_per_atom_in_ranges_from_the_fermi_level": {"−1.5 to 0 eV": 0.62, "−0.3 to 0 eV": 0.55, "0 to 0.3 eV": 0.51, "0 to 1.5 eV": 0.5}, "shares_at_the_fermi_level_percent": {"Rh 4d": 65, "Sb 5p": 20, "La 5d": 8, "Sb 5s": 1, "La 4f": 1, "the rest": 5}, "states_at_the_fermi_level_per_eV_per_atom_of_its_element": {"La 5d": 0.47, "La 4f": 0.047, "Rh 4d": 0.62, "Sb 5s": 0.019, "Sb 5p": 0.29}}, "ground_state": {"method": "r²SCAN", "program": "our DFT code", "energy_above_hull_meV_per_atom": 0, "magnetic_order": "none"}, "notes_on_the_results": {"notes": ["Part of La 5d lies far down, among the s bands, which pull its lower mark down to −8.1 eV, so that isn't given as a value.", "Within 1.5 eV of the Fermi level the density of states, per eV and atom and averaged over about 0.1 eV, is highest (1.58) at the lower end of that range. Within 1.5 eV of the Fermi level it is lowest (0.26) at +0.40 eV."]}, "run_times": {"this_property": ["Our DFT code, r²SCAN single point with density of states (11 atoms, 324 k-points, 1,600-point k-mesh for the density of states): 30 s on 16 vCPUs (AMD EPYC)."]}}